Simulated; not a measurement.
{"formula": "InF2", "space_group": "C2/c", "property": "elastic stiffness", "method": {"name": "r²SCAN, from the stresses under strains of about 1% with the atoms relaxed, at 0 K", "program": "dft", "known_error": "In our tests of r²SCAN on semiconductors and insulators without moments, the bulk modulus was typically 6% from the measured one (167 crystals), and the shear modulus 4%, mostly too high (57)."}, "notes": ["The constants are the independent ones, in Voigt's notation, with x along a and y in the plane of a and b.", "The first three moduli are a polycrystal's, as Hill's means of Reuss's and Voigt's bounds, and they give the sound speeds and the Debye temperature. The hydrostatic bulk modulus is a single crystal's, in the limit of zero pressure. The minimum conductivity is Cahill's estimate of what vibrations alone would carry in the same solid fully disordered, at high temperature, and isn't the crystal's.", "An elastically stable crystal can still have unstable vibrations.", "The remaining notes are on the crystal's structure and ground state.", "The gap of a halide in r²SCAN is typically 25 to 35% too narrow, by our tests."], "structure": {"cell": {"a": 13.382, "b": 5.287, "c": 5.829, "beta": 106.36}, "sites": [["In", "4c", 0.25, 0.25, 0], ["In", "4e", 0, 0.2457, 0.25], ["F", "8f", 0.1045, 0.405, 0.9522], ["F", "8f", 0.2037, 0.0633, 0.6682]], "relaxed_in": "r²SCAN", "starting_structure": "a calculated one from the Alexandria database"}, "values": {"bulk_modulus_GPa": 27.5, "shear_modulus_GPa": 18.9, "young_modulus_GPa": 46.2, "poisson_ratio": 0.22, "elastically_stable": true, "elastic_constants_GPa": {"C11": 57.0, "C12": 14.8, "C13": 18.3, "C22": 43.4, "C23": 21.2, "C33": 43.7, "C44": 35.6, "C55": 18.3, "C66": 19.3, "C15": -1.2, "C25": -2.6, "C35": -8.2, "C46": -2.3}, "density_g_per_cm3": 5.13, "hydrostatic_bulk_modulus_GPa": 26.9, "bulk_modulus_bounds_GPa": [26.9, 28.1], "shear_modulus_bounds_GPa": [17.3, 20.6], "universal_anisotropy_index": 1.0, "bulk_over_shear_modulus": 1.45, "young_moduli_along_x_y_z_GPa": [48.0, 32.3, 28.4], "linear_compressibilities_along_x_y_z_per_TPa": [9.77, 13.4, 13.9], "longitudinal_sound_speed_km_per_s": 3.21, "transverse_sound_speed_km_per_s": 1.92, "mean_sound_speed_km_per_s": 2.13, "debye_temperature_K": 249, "minimum_lattice_thermal_conductivity_W_per_m_K": 0.61}, "measured": ["Measured on InF2 (phase not stated): density 6.1 g/cm³.", "Measured on InF2 (phase not stated): density 6.01 g/cm³."], "ground_state": {"method": "r²SCAN", "program": "dft", "energy_above_hull_meV_per_atom": 0, "magnetic_order": "none"}, "run_times": {"this_property": ["r²SCAN relaxation in a fixed cell for the elastic constants, 9 runs (12 atoms, 100 k-points): from 8 s (5 steps) to 22 s (6 steps) on 16 vCPUs (AMD EPYC), summing to 1.9 min."]}}